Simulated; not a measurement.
{"formula": "La2Au2Zn3", "space_group": "C2/m", "property": "Mössbauer parameters", "of": {"nucleus": "197Au"}, "method": {"name": "r²SCAN", "program": "dft", "known_error": "Those of linear gold(I) were 11 to 38% too small, and those of square-planar gold(III) up to 1.9 mm/s off, most of all where the measured one is near zero."}, "notes": ["Spin–orbit coupling is left out, which can move the gradients at and beside Au. In our tests it moved some heavy elements' by next to nothing, and Bi's in Bi₂Se₃ by over half.", "The line was fitted to shifts from −1.47 to +2.45 mm/s, so one outside that range may be further off."], "values": {"sites": {"Au": {"isomer_shift_mm_per_s": null, "quadrupole_splitting_mm_per_s": -1.87, "Vzz_1e21_V_per_m2": -16.3, "asymmetry": 0.72, "Vzz_axis": "along b"}}}, "structure": {"cell": {"a": 10.181, "b": 4.745, "c": 6.634, "beta": 107.3}, "sites": [["La", "4i", 0.3575, 0, 0.2255], ["Au", "4i", 0.3341, 0, 0.7363], ["Zn", "2a", 0, 0, 0], ["Zn", "4i", 0.0931, 0, 0.4068]], "relaxed_in": "r²SCAN", "starting_structure": "a calculated one from the Alexandria database"}, "ground_state": {"method": "r²SCAN", "program": "dft", "energy_above_hull_meV_per_atom": 50, "magnetic_order": "none"}, "notes_on_the_results": {"notes": ["The parameters are for atoms at rest. Velocities are for the γ ray of 77.3 keV. The splitting has the sign of eQVzz, for the ground level's tabulated quadrupole moment Q of +547 mb (Stone, IAEA, INDC(NDS)-0833, 2021).", "At Au the isomer shift comes out as +5.89 mm/s.", "By Löwdin's projections in the DFT code, Au's d orbitals hold 9.64 electrons, and dxy + dx²−y² − (dxz + dyz)/2 − dz² is −0.01, with z along the axis of Vzz. These counts move charge from anions to cations, so they compare only between sites with like neighbours, and to about 0.03 electron. A positive imbalance makes Vzz more positive, but uneven p orbitals, which aren't counted, often outweigh it.", "The isomer shift is against a source in Pt, from the density at the nucleus by a straight line that is fitted to the measured shifts of 12 sites. It misses those by nearly a fifth of their range, so the shift isn't given as a value."]}, "run_times": {"this_property": ["r²SCAN single point with electric field gradients (7 atoms, 3,072 k-points): 88 s on 16 vCPUs (Intel Xeon).", "r²SCAN single point with electric field gradients on a coarser k-mesh as a check (7 atoms, 1,280 k-points): 2.4 min on 4 vCPUs (Intel Xeon).", "r²SCAN single point (7 atoms, 576 k-points): 50 s on 4 vCPUs (AMD EPYC).", "Together these used 36 vCPU-minutes."]}}